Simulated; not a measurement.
{"formula": "ZnFe2O4", "space_group": "Fd-3m", "property": "a first look at the mean thermal expansion and, from orthorhombic up, each axis's", "method": {"name": "quasi-harmonic phonons in a learned potential, starting from the crystal as relaxed in r²SCAN+U (U = 2.5 eV on Fe)", "program": "the learned potential PET-OMat", "settings": {"potential": "PET-OMat"}, "run_in": "PET-OMat", "by_quantity": ["bulk modulus: PET-OMat, Reuss's bound at 300 K, on a structure that the potential relaxed and DFT didn't", "Grüneisen parameter, linear thermal expansion: PET-OMat, quasi-harmonic to first order, on a structure that the potential relaxed and DFT didn't, at 300 K", "heat capacity: PET-OMat, quasi-harmonic to first order, at constant pressure, on a structure that the potential relaxed and DFT didn't, at 300 K", "mean linear thermal expansion: PET-OMat, quasi-harmonic to first order, on a structure that the potential relaxed and DFT didn't"], "in_general": "The potential, not DFT, relaxes the crystal, whose phonons are calculated with it pulled and pushed. Grüneisen's relation gives the expansion, at the volume of 0 K. A potential's phonons can change erratically with strain. Which axis expands most is often wrong. The potential gives the forces and stresses. Our own scripts relax the crystal and take its compliance and force constants by finite differences, phonopy interpolates those, and the scripts sum over the modes.", "caveats": ["This first-order formula was chosen here over the full quasi-harmonic one because it matched measured expansions better, and this crystal may have been among those compared."]}, "structure": {"origin_choice": 2, "cell": {"a": 8.449}, "sites": [["Zn", "8a", 0.125, 0.125, 0.125], ["Fe", "16d", 0.5, 0.5, 0.5], ["O", "32e", 0.26, 0.26, 0.26]], "relaxed_in": "r²SCAN+U (U = 2.5 eV on Fe)", "starting_structure": "a measured one from the Crystallography Open Database"}, "values": {"mean_linear_thermal_expansion_at_300_K_by_a_learned_potential_in_10⁻⁶/K": 7.6, "mean_linear_thermal_expansion_from_300_to_1000_K_by_a_learned_potential_in_10⁻⁶/K": 9.1, "mean_Grüneisen_parameter_at_300_K_by_a_learned_potential": 1.18, "thermal_pressure_coefficient_at_300_K_by_a_learned_potential_in_MPa/K": 3.48, "Reuss_bulk_modulus_at_300_K_by_a_learned_potential_in_GPa": "150.7 (and 156.4 at 0 K without vibrations)", "heat_capacity_at_constant_pressure_at_300_K_by_a_learned_potential_in_J/(K·mol_of_atoms)": 20.0, "thermal_expansion_along_a_at_300_K_by_a_learned_potential_in_10⁻⁶/K": 7.6, "thermal_expansion_along_b_at_300_K_by_a_learned_potential_in_10⁻⁶/K": 7.6, "thermal_expansion_along_c_at_300_K_by_a_learned_potential_in_10⁻⁶/K": 7.6}, "notes_on_the_results": {"notes": ["Thermal expansion, quasi-harmonic to first order, in the learned potential PET-OMat, which learned PBE. The potential itself relaxed the crystal, to 11.12 Å³ per atom, and every value here is for that structure, which DFT didn't relax. The phonons are on a dense mesh, with the crystal pulled and pushed a little. It leaves out electrons, spins, defects, melting and other changes of phase, and any anharmonicity beyond the modes' shift with strain. PET-OMat learned the oxides and fluorides of Fe with a Hubbard U. PET-OMat takes no spins as input, and learned mostly from parallel ones.", "At 300 K the mean linear coefficient is 7.6 × 10⁻⁶/K. The mean coefficient is 2.4 at 100 K, 5.8 at 200 K, 8.4 at 400 K, 8.9 at 500 K, 9.3 at 700 K, 9.5 at 1000 K and 9.6 at 1300 K, and averages 9.1 from 300 to 1000 K. The modes and the stiffness are kept as at 0 K, so a real crystal's coefficient usually rises further when hot.", "At 300 K the coefficient is the mean Grüneisen parameter, 1.18, times the heat capacity, 2.94 J/(K cm³), over three times the bulk modulus, 152.5 GPa by Reuss's bound, all at the volume that zero-point motion gives at 0 K. The first two multiply to the thermal pressure coefficient, by which the pressure rises at fixed volume: 3.48 MPa/K.", "The lowest third of the modes, at 160 cm⁻¹ on average and with 50% of their kinetic energy on Fe, have a Grüneisen parameter of 0.91, and add 2.3 × 10⁻⁶/K to the mean coefficient. For the middle third (336 cm⁻¹, 69% on O) those are 1.39 and 3.0, and for the highest (505 cm⁻¹, 92% on O) 1.33 and 2.2.", "Zero-point motion changes the static crystal's volume by +0.75%, and warming to 300 K by a further +0.36%. That takes the bulk modulus from the static crystal's 156.4 GPa to 150.7. The heat capacity at 300 K is 19.8 J/(K·mol of atoms) at constant volume, and 20.0 at constant pressure."]}, "run_times": {"this_calculation": ["The learned potential PET-OMat, relaxation (14 atoms): 10 s on 4 vCPUs (AMD EPYC).", "The learned potential PET-OMat, relaxation, and quasi-harmonic phonons in supercells (14-atom unit cell): 75 s on 4 vCPUs (AMD EPYC).", "Together these used 5.7 vCPU-minutes."]}}